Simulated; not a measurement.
{"property": "core-level binding energies and their shifts (XPS)", "surface": "amorphous HfO₂ with 6.7 OH per nm²", "species": "IMe (1,3-dimethylimidazol-2-ylidene), adsorbed whole. 1 of its C is bonded to 1 Hf of the surface.", "structure_from": "r²SCAN+rVV10 in our DFT code relaxed it, after a search with a learned potential. It's the lowest structure found in which the adsorbate stays whole, and its reactions, which may lead lower, weren't searched for. In that functional it lies at -1.71 eV from the clean slab and the free adsorbate.", "series": ["Core levels after adsorption of IMe on hydroxylated amorphous oxides, changing the oxide"], "slab": "The slab was cut from a glass that the learned potential PET-MAD-S 1.6 quenched from the melt, and that r²SCAN+rVV10 relaxed to zero stress. Its lower part is held, and carries three split water molecules. That potential placed the water, and annealed the slab, and r²SCAN+rVV10 then chose among several forms. Here its cell has 63 O, 28 Hf, 22 H, 5 C and 2 N in all, on 1.19 nm², which makes 0.84 of the added species per nm². This is one patch of 1.2 nm² of one glass, whose sites differ from each other and from other patches'.", "definition": "A binding energy is the energy that takes one electron out of that atom's core shell, with the other electrons relaxed and the nuclei held, as in the main line of an X-ray photoelectron spectrum (XPS). It counts from the clean face's vacuum level, with the substrate's own lines held where they are on the clean face, as spectra are aligned in practice. A measured spectrum counts from the sample's Fermi level, and so lies several eV lower, so it's the distances between the lines here, the substrate's included, that compare with one. A shift is this line less the other, so that a positive one is a higher binding energy. Its initial-state part is the change in the depth of the shell's Kohn–Sham level without a hole, and its final-state part is the rest, which is negative where the hole is better screened. Satellites, multiplets and vibrations are left out.", "method": "Plane-wave PAW DFT in VASP 6.6.1, in r²SCAN, HSE06 and PBEsol, all on that one structure, with a cutoff of 450 eV, real-space projectors, Gaussian smearing of 0.05 eV, the Γ point, and the Coulomb kernel cut off across the vacuum. The PAW files are O, Hf_sv_GW, H, C and N_GW. Each energy is the difference of two self-consistent total energies, with and without the hole (ΔSCF). The hole is spherical and has no spin, and the rest of the core is frozen. The runs have no spin. The electron leaves the slab. Our own classical correction turns the thin slab, with a hole in every cell, into a thick solid with one hole. It treats the hole as a charge in a layered dielectric (after Komsa and Pasquarello, Phys. Rev. Lett. 110, 095505, 2013), whose permittivity is the slab's own answer to a field in r²SCAN. With a hole the bands' fillings are held, with few or no empty bands, so VASP's warnings of too few bands and of their order are expected. The energy is minimised until a step gains under 3 meV, or for at most 16 steps (twice, if those still gain over 30), in PBEsol from the ground state's orbitals, and then in each other functional from the last one's. That aims at the state which grows out of the ground state, though where the hole pulls an empty level down, electrons can drift into it. Charges are Bader's, from critic2, and count the hole's own. They're only a rough guide to a shift, since a hole makes its atom's basin swell, and the border between two atoms of one element moves easily. So a species' gain of Bader electrons overstates what the hole draws from the slab, most of all where its atom is bonded to the surface. A bond here is a distance within about 0.4 Å of the sum of two covalent radii.", "scale": "The calculation gives only differences, so each functional is made to match one measured line of each element, which no shift depends on: C 1s at 290.84 eV in CH4 gas (as given by Wang and Chong, 2025); N 1s at 405.52 eV in NH3 gas (as given by Jana and Herbert, 2023); Hf 4f7/2 at 14.2 eV from the Fermi level in hafnium (as given by the X-Ray Data Booklet), with HSE06 made to match r²SCAN on HfCl4 gas instead; O 1s at 539.9 eV in H2O gas (as given by Ozaki et al., 2016). ", "known_errors": "Our lab check was on OH, water and small molecules on oxides, half of them on TiO₂. r²SCAN missed 14 measured shifts between two lines of one element in one sample by 0.30 eV on average, or 11% of their mean size (HSE06 by 0.31 eV and PBEsol by 0.29 eV), and by 1.1 at most, and had the right sign in 14 of the 14 of 0.2 eV or more. It missed 4 distances between lines of unlike elements by 0.34 eV on average, or 0.16% (HSE06 by 0.26 eV and PBEsol by 0.53 eV), and by 0.5 at most. That met our own marks. It had no case like this one, with such a species on this sort of substrate, so these values' errors may be larger. A transition metal's own line in a compound is less sure: r²SCAN missed 6 measured shifts of Ti, Cr, Fe and Co between gases by 0.45 eV on average, or 18% (HSE06 by 0.30 eV). The scale of Hf is set in a metallic crystal, and carries over to other materials less well. On such scales r²SCAN's binding energies of gases were off from measurements by -0.1 to +0.1 eV for Sn, -1.2 to -0.3 eV for Ti, -1.1 to -0.3 eV for Cr, +0.3 to +0.4 eV for Fe and +0.2 to +0.9 eV for Co (at most 0.3%), and no other element was tested. A distance between such a line and another element's has that error too, and shifts between like compounds should be surer. On the molecules by which we chose the PAW files, r²SCAN's shifts differed on average from those of all-electron PySCF, whose whole core relaxes, by 0.05 eV for C (1%; 10 molecules; 0.03 eV in the final-state part alone), 0.04 eV for N (1%; 8 molecules; 0.02 eV in the final-state part alone), 0.04 eV for Hf (2%; 3 molecules; 0.25 eV in the final-state part alone) and 0.03 eV for O (2%; 8 molecules; 0.05 eV in the final-state part alone). In tests on a few insulators and semiconductors, a line moved by 0.03 eV on average and 0.16 at most with the holes twice as far apart, at the same coverage (21 holes, in PBEsol); by 0.03 eV on average and 0.10 at most with a thicker slab (9 holes, in PBEsol); by 0.01 eV on average and 0.08 at most with a finer k-mesh (15 holes, in PBEsol); by 0.03 eV on average and 0.13 at most with a cutoff of 600 eV and exact projectors (9 holes, in r²SCAN). Between our thin slabs of one compound, the distance of the substrate's own lines from each other varies by up to about 0.4 eV (0.7 in SrTiO₃). No shift of a surface species from a free molecule was checked against measurements, and such a one also has the error of the face's vacuum level. The lines are for this coverage, and include the field of the species in the other cells. In three PBEsol tests outside metals, a quarter of the coverage moved a line by 0.14 to 0.37 eV, or 14 to 27% of the species' change to the vacuum level. A line also depends on its structure: bonds 0.02 Å shorter moved one molecule's Hf 4f by 0.22 eV.", "substrate": {"about": "Its own lines are of a hole on one atom near the clean slab's middle, which is only 6 Å under its outermost atoms, moved by their initial-state shifts to the mean of that element's atoms there.", "binding_energy_eV": {"Hf 4f7/2": {"r²SCAN": 20.53, "HSE06": 20.5, "PBEsol": 20.19}, "O 1s": {"r²SCAN": 534.35, "HSE06": 534.35, "PBEsol": 534.51}}, "standard_deviation_of_those_atoms'_levels_in_r²SCAN_eV": {"Hf": 0.2, "O": 0.3}, "electronic_permittivity_in_the_slab's_middle_in_r²SCAN": 4.4, "change_of_the_vacuum_level_from_the_clean_face's_in_r²SCAN_eV": -0.76}, "lines": [{"line": "C 1s", "atom": "C1", "which_is": "C in IMe, bonded to 2 N, and to Hf of the surface", "atoms_like_it_with_itself": 1, "bond_lengths_ang": {"N": [1.36, 1.36], "surface Hf": [2.48]}, "height_over_the_clean_face's_outermost_heavy_atom_ang": -1.0, "binding_energy_eV": {"r²SCAN": 290.24, "HSE06": 290.47, "PBEsol": 290.29}, "shifts": [{"from": "free IMe's C bonded to 2 N", "eV": {"r²SCAN": 0.19, "HSE06": 0.22, "PBEsol": 0.11}, "initial-state_part_in_r²SCAN_eV": 1.39, "final-state_part_in_r²SCAN_eV": -1.2}], "in_r²SCAN": {"bader_charge_without_and_with_the_hole_e": [0.77, -0.06], "species'_gain_of_bader_electrons_with_the_hole": 0.17, "correction_for_the_hole's_images_already_included_eV": 2.84}}, {"line": "N 1s", "atom": "N2", "which_is": "N in IMe, bonded to 3 C", "atoms_like_it_with_itself": 2, "bond_lengths_ang": {"C": [1.36, 1.38, 1.45]}, "height_over_the_clean_face's_outermost_heavy_atom_ang": -0.1, "binding_energy_eV": {"r²SCAN": 405.68, "HSE06": 405.75, "PBEsol": 405.74}, "shifts": [{"from": "free IMe's N bonded to 3 C", "eV": {"r²SCAN": -0.13, "HSE06": -0.09, "PBEsol": -0.23}, "initial-state_part_in_r²SCAN_eV": 1.01, "final-state_part_in_r²SCAN_eV": -1.14}], "in_r²SCAN": {"bader_charge_without_and_with_the_hole_e": [-1.33, -1.21], "species'_gain_of_bader_electrons_with_the_hole": 0.13, "range_of_the_like_atoms'_initial-state_shifts_from_this_one_eV": [0.0, 0.06], "correction_for_the_hole's_images_already_included_eV": 2.85}}, {"line": "C 1s", "atom": "C3", "which_is": "C in IMe, bonded to 3 H and N", "atoms_like_it_with_itself": 2, "bond_lengths_ang": {"H": [1.09, 1.09, 1.09], "N": [1.45]}, "height_over_the_clean_face's_outermost_heavy_atom_ang": -0.3, "binding_energy_eV": {"r²SCAN": 290.98, "HSE06": 291.03, "PBEsol": 290.87}, "shifts": [{"from": "free IMe's C bonded to 3 H and N", "eV": {"r²SCAN": -0.78, "HSE06": -0.74, "PBEsol": -0.86}, "initial-state_part_in_r²SCAN_eV": 0.44, "final-state_part_in_r²SCAN_eV": -1.22}], "in_r²SCAN": {"bader_charge_without_and_with_the_hole_e": [0.31, -0.74], "species'_gain_of_bader_electrons_with_the_hole": 0.11, "range_of_the_like_atoms'_initial-state_shifts_from_this_one_eV": [0.0, 0.05], "correction_for_the_hole's_images_already_included_eV": 2.82}}, {"line": "C 1s", "atom": "C4", "which_is": "C in IMe, bonded to H, C and N", "atoms_like_it_with_itself": 2, "bond_lengths_ang": {"H": [1.08], "C": [1.35], "N": [1.38]}, "height_over_the_clean_face's_outermost_heavy_atom_ang": 0.8, "binding_energy_eV": {"r²SCAN": 290.74, "HSE06": 290.84, "PBEsol": 290.74}, "shifts": [{"from": "free IMe's C bonded to H, C and N", "eV": {"r²SCAN": -0.14, "HSE06": -0.11, "PBEsol": -0.22}, "initial-state_part_in_r²SCAN_eV": 0.86, "final-state_part_in_r²SCAN_eV": -1.0}], "in_r²SCAN": {"bader_charge_without_and_with_the_hole_e": [0.36, -0.79], "species'_gain_of_bader_electrons_with_the_hole": 0.12, "correction_for_the_hole's_images_already_included_eV": 2.95}}, {"line": "Hf 4f7/2", "atom": "Hf5", "which_is": "surface Hf bonded to 6 O, and to C of the species", "atoms_like_it_with_itself": 1, "bond_lengths_ang": {"O": [2.05, 2.07, 2.08, 2.13, 2.22, 2.29], "species C": [2.48]}, "height_over_the_clean_face's_outermost_heavy_atom_ang": -3.2, "binding_energy_eV": {"r²SCAN": 20.66, "HSE06": 20.65, "PBEsol": 20.3}, "shifts": [{"from": "the substrate's own line", "eV": {"r²SCAN": 0.14, "HSE06": 0.15, "PBEsol": 0.11}, "initial-state_part_in_r²SCAN_eV": 0.11, "final-state_part_in_r²SCAN_eV": 0.03}], "in_r²SCAN": {"bader_charge_without_and_with_the_hole_e": [2.62, 2.74], "correction_for_the_hole's_images_already_included_eV": 2.46}}], "agreement_of_the_functionals": {"shifts_whose_sign_they_agree_on": 4, "shifts_whose_sign_they_disagree_on": 0, "other_shifts_within_0.1_eV_of_zero_in_one_or_more": 1, "their_mean_span": "0.11 eV, or 39% of the shifts' mean size"}, "clean_face's_top_atoms'_binding_energies_in_r²SCAN_eV": ["Hf bonded to 6 O, 3.3 Å deep: 20.79", "Hf bonded to 7 O, 3.3 Å deep: 20.74"], "structure": {"about": "In Å, with z along the outward normal. The atoms with lines are numbered, and the rest of the species and the slab's nearest atoms follow.", "cell_ang": [[11.045, 0.0, 0.0], [-0.301, 10.819, 0.0], [0.0, 0.0, 25.0]], "atoms": ["C1 0.00 0.00 0.00", "N2 0.59 -0.87 0.87", "C3 0.71 -2.30 0.67", "C4 0.83 1.10 1.81", "Hf5 -0.83 -0.77 -2.21", "C 1.10 -0.22 1.97", "N 0.15 1.20 0.61", "C -0.32 2.47 0.08", "H 1.66 -2.54 0.18", "H 0.68 -2.79 1.64", "H -0.13 -2.68 0.09", "H 1.60 -0.74 2.76", "H 1.04 1.95 2.42", "H -0.94 2.97 0.83", "H 0.52 3.11 -0.17", "H -0.93 2.28 -0.80", "O -1.80 -1.29 -3.94", "O 0.07 0.78 -3.23", "O 1.19 -1.27 -2.17", "O -2.47 -1.21 -0.92", "O -2.21 0.96 -2.34", "O -0.53 -3.01 -2.62", "O -1.83 -4.18 -0.51", "O -0.20 -7.05 -2.73", "H -2.84 -6.65 1.46", "H -2.61 -2.15 -0.71", "O 3.54 -3.15 -1.63", "O -2.88 4.33 -1.64", "Hf 1.67 -3.18 -2.77", "H -3.71 1.79 1.08", "O -3.78 1.84 0.13", "O 3.30 -6.71 -1.67", "H -2.42 -4.71 0.05", "Hf -1.30 2.17 -3.90", "Hf 1.75 -6.61 -2.94", "H -2.97 3.89 -2.57", "O 0.98 -4.94 -1.87", "Hf 2.00 0.12 -3.53", "Hf -3.87 0.37 -1.42", "O -3.58 -6.26 1.00"]}, "run_times": ["the ground state of a slab in VASP, in PBEsol and then r²SCAN and then HSE06, with its answer to a field (120 atoms): 2,257 s on 16 vCPUs (AMD EPYC).", "a core hole of a slab in VASP, in PBEsol and then r²SCAN and then HSE06, 5 runs (120 atoms): 963 to 1,800 s each on 16 vCPUs (AMD EPYC, Intel Xeon)."]}